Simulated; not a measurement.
{"what": "The least recoil energy that knocks AlF off a surface, as in sputtering and in the ion step of plasma atomic layer etching", "surface": "bare Al(110), then modified (added F: 8 in the cell, or 8.9 per nm²)", "kick": "It's given to the group AlF, led by its Al, along the outward normal. All its atoms get the same velocity, whereas a real collision usually hits one. Of a recoil of the Al alone, only 59% would be the motion of the group as a whole, so its threshold could be quite different.", "series": "Other records change the material, its ending, the modifier, its coverage, the kicked atoms or the angle.", "method": "Born–Oppenheimer molecular dynamics in plane-wave PAW DFT, with r²SCAN in VASP, a cutoff of 400 eV and no dipole correction. It has a shifted 2×2 mesh, Gaussian smearing of 0.2 eV, whose free energy it follows, and the PAW files Al and F.", "search": "The kicked atoms are given one common velocity, and the rest start still, at 0 K. Velocity Verlet moves them on VASP's forces, with no thermostat and a time step that keeps each move under about 0.1 Å. As bonds stretch, the electrons are solved again from spin-polarised starts, and a lower state is taken. A trial near the threshold then goes back to about where that state became the lower. The energy that it still gains is added to the outward motion of the kicked atoms and their ligands. A trial ends once the leading atom has turned back, or has come clear, with whatever it carries, by 2.5 Å more than the covalent radii's sum and at least 4 Å, or by 0.8 Å less once it's over the whole slab and pulled by under 0.2 eV/Å. One that does neither in 1.6 ps or 700 steps, or that nears the slab's next image, counts as not leaving. One that is clear counts as leaving if it has energy to spare. That is its kinetic energy along the normal, less the binding that remains and the numerical drift of the total energy, of which a hot molecule, or one with atoms that weren't kicked, is charged only its rise's share. The binding comes from the slab and the fragment calculated apart, each neutral and as it stands. Kicks are tried until one that takes it off and one that doesn't lie within 6%. That assumes that a stronger kick never does less, which can fail where the atom runs into others or can take them with it. Where that seemed likely, a weaker kick was tried too.", "limits": "This is one site and one direction, and counts only the first flight. What leaves is taken to be neutral, and the electrons stay in their lowest state that was found. Their total spin is free to change, which a real flight may be too quick for, and would then cost more. There are no vibrations, which would spread the threshold, and no spin–orbit coupling, which would lower it for a heavy open-shell atom. It isn't the ion energy at which sputtering begins, since an ion passes on only part of its energy, and that has to be turned outwards.", "check_against_measurements": "Three thresholds in r²SCAN were checked against electron-beam damage. A threshold's largest part is the energy to free an atom, which was checked by 24 elements' cohesive energies, without zero-point or spin–orbit terms. In r²SCAN those are a mean of 0.36 eV (6%) off, and the differences between elements 0.51 eV (25%), of which 94% have the right sign. The three thresholds meet the marks that were set beforehand, but those differences miss theirs, of 20%, so a comparison between elemental solids is rough. Al's own cohesive energy is 3.61 eV, 6.5% over the measured one (Kittel, 2005). Its bonds to other elements weren't checked.", "slab": "Al₆₄F₈, over 90 Å². The slab was cut from the bulk crystal, with 8 atomic layers. The lowest 3 are held at the bulk's places. The modified layer is the lowest, in r²SCAN+rVV10 in our DFT code, of those that learned potentials proposed after 11,234 trial structures. A plasma leaves a layer that is less ordered, and often thicker. Its lattice is r²SCAN+rVV10's, from our DFT code. Its free atoms were relaxed in r²SCAN in VASP, to a largest force of 0.03 eV/Å.", "threshold_in_r²SCAN": {"eV": 11.4, "between_eV": [11.27, 11.63], "found": "as the middle of those two kicks, to within 1.6%", "the_Al_leaves_just_above_it_as": "AlF", "ratio_to_the_frozen_removal_energy": 1.37}, "the_kicked_atoms": {"about": "In r²SCAN, before the kick. Bonds are judged by distance, up to 1.25 times the covalent radii's sum, but none is counted between a compound's cations, and only one for an H on a non-metal. Bader's charges scatter by about 0.1 e between like atoms.", "kicked_mass_Da": 46.0, "depth_of_the_Al_under_the_highest_atom_Å": 1.43, "bonds_to_the_rest_Å": {"Al–F": [1.8, 1.8, 1.82, 1.82], "Al–Al": [2.87]}, "bonds_within_the_group_Å": {"Al–F": [1.63]}, "Bader_charges_e": {"the_kicked_Al": 2.53, "the_whole_group": 1.7, "mean_of_the_atoms_that_hold_it": {"Al": 2.53, "F": -0.9}}}, "frozen_removal_energy": {"about": "The energy to take the kicked atoms far away with every atom frozen, theirs and the slab's, as single points on the r²SCAN structure. The slab and the free atoms are each neutral, and each the lowest that a few starting spins led to. The other methods start from r²SCAN's electronic states, and only rVV10 has long-range dispersion. Nothing relaxes, so it's more than a desorption energy.", "eV": {"r²SCAN": 8.36, "r²SCAN+rVV10": 8.53, "PBEsol": 7.8, "RPBE": 6.74}, "the_methods": "agree that it costs energy", "spread_eV": 1.79, "spread_%_of_r²SCAN's": 21.5, "moments_in_r²SCAN_μB": {"free AlF": 0, "the slab that is left": 0.28}}, "trials_in_r²SCAN": [{"kick_eV": 10.59, "outcome": "the Al turned back", "after_fs": 328, "steps_calculated": 128, "highest_rise_of_the_group's_centre_Å": 4.06, "gained_by_changes_of_spin_state_eV": 0.04, "drift_of_the_total_energy_%_of_the_kick": 0.4}, {"kick_eV": 11.27, "outcome": "the Al turned back", "after_fs": 381, "steps_calculated": 149, "highest_rise_of_the_group's_centre_Å": 4.47, "gained_by_changes_of_spin_state_eV": 0.01, "drift_of_the_total_energy_%_of_the_kick": 0.4}, {"kick_eV": 11.63, "outcome": "AlF leaves", "after_fs": 348, "steps_calculated": 134, "highest_rise_of_the_group's_centre_Å": 5.84, "kinetic_energy_along_the_normal_eV": 0.02, "binding_that_remains_eV": -0.09, "spare_eV": 0.24, "gained_by_changes_of_spin_state_eV": 0.04, "drift_of_the_total_energy_%_of_the_kick": -2.3}, {"kick_eV": 12.0, "outcome": "AlF leaves", "after_fs": 142, "steps_calculated": 75, "highest_rise_of_the_group's_centre_Å": 5.37, "kinetic_energy_along_the_normal_eV": 2.01, "binding_that_remains_eV": 0.05, "spare_eV": 2.08, "gained_by_changes_of_spin_state_eV": 0.04, "drift_of_the_total_energy_%_of_the_kick": -1.2}], "the_slowest_flight_that_left": {"about": "In r²SCAN, after the kick of 11.63 eV. The rise, the kinetic energy and the pull are along the normal, for the centre of mass of the kicked atoms with any ligands that hung on them, less any that have broken away. Their moment is that within the PAW spheres, which hold only part of it.", "columns": ["fs", "rise_Å", "kinetic_energy_eV", "the_cell's_potential_energy_eV", "pull_back_eV_per_Å", "moment_μB"], "rows": [[7.77, 0.53, 10.1, 1.48, 4.84, 0.0], [15.92, 1.02, 7.44, 3.82, 5.27, 0.0], [26.68, 1.57, 5.31, 5.1, 2.96, 0.28], [37.68, 2.06, 4.09, 5.62, 2.34, 0.35], [50.56, 2.55, 2.98, 5.6, 2.04, 0.33], [65.28, 3.03, 2.07, 6.41, 1.66, 0.31], [83.23, 3.51, 1.44, 6.56, 0.89, 0.22], [106.87, 4.04, 0.95, 6.95, 1.0, 0.2], [136.94, 4.54, 0.44, 6.84, 1.0, 0.14], [190.98, 5.02, 0.11, 7.91, -0.05, 0.0], [262.85, 5.51, 0.07, 8.12, 0.32, 0.0]], "hardest_pull_eV_per_Å": 5.65, "at_a_rise_of_Å": 0.86, "as_AlF_comes_clear": {"angle_from_the_normal_deg": 82, "kinetic_energy_of_its_sideways_motion_eV": 0.99, "kinetic_energy_of_its_rotation_and_vibration_eV": 0.05, "kinetic_energy_of_the_slab_eV": 2.35, "largest_move_of_an_atom_of_the_slab_Å": 5.55}}, "tests_of_the_method": {"The frozen removal energy in r²SCAN on a shifted 3×4 mesh": {"eV": 8.37, "difference_eV": 0.01, "difference_%": 0.1}}, "structure": {"about": "In Å, with atoms counted from 0.", "cell": [[11.281, 0.0, 0.0], [0.0, 7.977, 0.0], [0.0, 0.0, 28.1]], "symbols": ["Al", "Al", "Al", "Al", "Al", "Al", "Al", "Al", "Al", "Al", "Al", "Al", "Al", "Al", "Al", "Al", "Al", "Al", "Al", "Al", "Al", "Al", "Al", "Al", "Al", "Al", "Al", "Al", "Al", "Al", "Al", "Al", "Al", "Al", "Al", "Al", "Al", "Al", "Al", "Al", "Al", "Al", "Al", "Al", "F", "Al", "Al", "Al", "Al", "Al", "Al", "Al", "Al", "Al", "Al", "Al", "Al", "Al", "Al", "Al", "Al", "Al", "Al", "Al", "Al", "F", "F", "F", "F", "F", "F", "F"], "positions": [[1.41, 1.994, 2.0], [1.41, 5.983, 2.0], [4.23, 1.994, 2.0], [4.23, 5.983, 2.0], [7.051, 1.994, 2.0], [7.051, 5.983, 2.0], [9.871, 1.994, 2.0], [9.871, 5.983, 2.0], [2.82, 3.988, 3.41], [2.82, 0.0, 3.41], [5.64, 3.988, 3.41], [5.64, 0.0, 3.41], [8.461, 3.988, 3.41], [8.461, 0.0, 3.41], [0.0, 3.988, 3.41], [0.0, 0.0, 3.41], [4.23, 5.983, 4.82], [4.23, 1.994, 4.82], [7.051, 5.983, 4.82], [7.051, 1.994, 4.82], [9.871, 5.983, 4.82], [9.871, 1.994, 4.82], [1.41, 5.983, 4.82], [1.41, 1.994, 4.82], [5.645, 0.001, 6.266], [8.454, 0.0, 6.25], [-0.003, 0.003, 6.232], [2.824, 0.003, 6.25], [7.038, 1.996, 7.754], [9.866, 1.996, 7.718], [1.411, 1.995, 7.699], [4.245, 1.996, 7.743], [8.43, 3.983, 9.148], [0.003, 3.973, 9.094], [2.844, 3.972, 9.121], [5.642, 3.985, 9.183], [9.875, 5.984, 10.55], [1.393, 5.983, 10.575], [4.261, 5.983, 10.639], [7.034, 5.984, 10.681], [-0.057, -0.057, 11.917], [1.514, 0.551, 14.794], [2.847, -0.061, 11.87], [8.472, -0.005, 11.878], [0.277, -0.2, 13.721], [5.645, 3.99, 6.266], [8.454, 3.991, 6.25], [-0.003, 3.987, 6.232], [2.824, 3.988, 6.25], [7.04, 5.984, 7.756], [9.872, 5.984, 7.714], [1.411, 5.985, 7.695], [4.239, 5.984, 7.745], [8.43, 7.986, 9.148], [0.003, 7.995, 9.095], [2.844, 7.996, 9.122], [5.642, 7.984, 9.183], [9.902, 9.972, 10.604], [1.402, 9.97, 10.724], [4.228, 9.971, 10.69], [7.034, 9.973, 10.696], [-0.056, 4.045, 11.916], [1.513, 3.416, 14.791], [2.847, 4.049, 11.868], [8.472, 3.998, 11.878], [1.501, 4.207, 16.222], [2.754, 4.126, 13.69], [0.276, 4.173, 13.721], [0.388, 1.983, 14.849], [2.755, -0.156, 13.691], [2.633, 1.984, 14.903], [1.502, -0.255, 16.215]], "held_atoms": [0, 1, 2, 3, 4, 5, 6, 7, 8, 9, 10, 11, 12, 13, 14, 15, 16, 17, 18, 19, 20, 21, 22, 23], "kicked_atoms": [41, 71], "direction_of_the_kick": [0, 0, 1], "moves_of_over_0.2_Å_by_the_end_of_the_trial_at_11.63_eV": {"Al 36": [0.06, -0.31, 0.1], "Al 37": [0.04, -0.56, 0.39], "Al 40": [0.05, -0.29, 0.0], "Al 41": [1.41, 5.1, 6.63], "Al 43": [0.1, -0.24, -0.01], "F 44": [-0.15, 0.22, 0.3], "Al 55": [-0.13, -0.17, -0.09], "Al 56": [0.02, -0.15, -0.19], "Al 57": [0.08, -0.17, 0.12], "Al 59": [-0.07, -0.22, -0.35], "Al 60": [-0.04, -0.21, 0.01], "Al 61": [-0.2, -0.41, 0.65], "Al 62": [0.18, -0.24, 2.38], "Al 63": [-1.57, -3.92, 3.59], "F 65": [0.54, 0.14, -0.26], "F 66": [-0.96, -2.48, 2.72], "F 67": [0.13, -1.1, 0.27], "F 68": [-0.34, 1.33, 2.84], "F 69": [0.17, 0.2, 0.04], "F 70": [-0.04, 1.63, 3.64], "F 71": [0.96, 7.48, 4.72]}}, "run_times": ["r²SCAN relaxation in VASP (72 atoms): 1,061 s on 32 vCPUs (Intel Xeon).", "single point in VASP (r²SCAN), 6 runs (70 to 72 atoms): 159 to 4,261 s each on 32 vCPUs (AMD EPYC, Intel Xeon).", "single points of a free atom or molecule in VASP, in several spin states (r²SCAN), 3 runs (2 atoms): 32 to 48 s each on 16 vCPUs (AMD EPYC, Intel Xeon).", "a leg of a r²SCAN trajectory in VASP, 12 runs (72 atoms): 216 to 9,722 s each on 32 vCPUs (AMD EPYC, Intel Xeon).", "single points in VASP (r²SCAN, r²SCAN+rVV10, PBEsol, RPBE), 2 runs (70 to 72 atoms): 179 to 841 s each on 32 vCPUs (AMD EPYC).", "single points of a free atom or molecule in VASP, in several spin states (r²SCAN, r²SCAN+rVV10, PBEsol, RPBE) (2 atoms): 82 s on 16 vCPUs (AMD EPYC).", "r²SCAN single point in VASP, with Bader's charges by critic2 (72 atoms): 197 s on 32 vCPUs (Intel Xeon)."]}